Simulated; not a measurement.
{"title": "A matched pair for the selective deposition of Mo: MoCl₅, with EtOH as the inhibitor, on Mo(110) and on Si₃N₄", "precursor": "MoCl₅ [molybdenum pentachloride]", "inhibitor": "EtOH [ethanol]", "co-reactant": "H₂ [hydrogen]", "series": ["Selective deposition: each precursor, after EtOH [ethanol], on two surfaces. The first is bare Mo(110), and the second is amorphous Si₃N₄ with 4.3 NH₂ and 4.3 NH per nm²", "Selective deposition: MoCl₅ [molybdenum pentachloride], after each inhibitor, on two surfaces. The first is bare Mo(110), and the second is amorphous Si₃N₄ with 4.3 NH₂ and 4.3 NH per nm²", "Selective deposition: MoCl₅ [molybdenum pentachloride], after EtOH [ethanol], on two surfaces. The first is bare Mo(110), and the second is each member in turn"], "method": "Plane-wave PAW DFT, on periodic slabs. Learned potentials quenched any glass and proposed the poses and paths, and r²SCAN+rVV10 refined the lowest, so it gives the structures, bond lengths and charges. The other functionals' energies are single points on those structures, with hybrids only where the slab has a gap. A lower pose or path may exist, and only a few sorts of first reaction were searched. On a layer those were up to three sorts at what is left of the surface, and one attack on the inhibitor.", "known_errors": "Such calculations failed our test of whether they predict a measured selectivity. A kinetic rule, which we fixed beforehand, turned their energies into a call of growth on one surface, on the other, or with no selectivity. It was right for 22 of 50 published cases (44%), where always saying “no selectivity” is right for 25. Of the 25 selective cases it got 6 and had 3 backwards, and it called 9 of the other 25 selective. Where all the functionals agreed it was right for 19 of 38. On 24 further cases it got 11, as does that same guess. This tests the slabs, the energies and that rule together, and says nothing of any one energy's accuracy. The simpler comparisons of rates that are given here weren't tested themselves, and neither they nor the methods' agreement should be read as a forecast of whether or where a film grows. Each surface is one small, ideal patch, which is taken to stay as it is. A rate is that of the most reactive site that was found, however scarce, so a face with few such sites can seem as reactive as one with many. Steps, grain boundaries, dirt, later reactions, the precursor's decomposition in the gas and the growth of nuclei are left out, so a ratio of first steps' rates isn't a film's selectivity. This method's transition states missed our check against measurements: r²SCAN+rVV10 put 18 of 19, mostly of small molecules on silicon and metals, lower against the gas than experiments do, and was off by 0.38 eV on average (76% of their mean size, or 3.7 decades in a rate at 250 °C), and rev-vdW-DF2 by 0.30 eV (59%). A second check judged r²SCAN+rVV10's mean errors by pass marks that we fixed beforehand. Its measurements are mostly of small molecules, and its desorptions mostly of weakly bound ones, near 200 K. The 55 free-energy barriers to desorption from metals were 22% off, mostly too high, which passes, but is no better than guessing one value for all (rev-vdW-DF2 was 30% off, mostly too low, and misses). Without Au and Ag r²SCAN+rVV10's error is 32%, which would miss. The 31 on bare oxides and graphite were 18% off, which passes (rev-vdW-DF2 was 29% off, and misses). The 20 prefactors of desorption were 1.5 decades off, mostly too high, which only just passes, but is no better than guessing one value for all. The 16 free-energy barriers to a first reaction on metals were 26% off, mostly too low, which misses (rev-vdW-DF2 was 26% off, mostly too low, and misses). The 14 free-energy barriers to a layer's decomposition on metals were 51% off, mostly too high, which misses, and is no better than guessing one value for all (rev-vdW-DF2 was 50% off, and misses). The worst was four times too high, in a perfect layer that left its fragments no free site, and 3 more layers gave no value. The 10 chances that a precursor reacts at a collision were 4.2 decades off, too high in 8, which misses, and is no better than guessing one value for all (rev-vdW-DF2 was 4.0 decades off, too high in 8, and misses). About half of those references are our estimates from the dose that saturates a face, whereas the calculation is for its best site. The 12 chances that H₂ or CH₄ reacts at a collision with a metal were 1.6 decades off, too high in 12, which passes (rev-vdW-DF2 was 1.0 decades off, too high in 10, and passes). The 43 full layers' densities were 27% off, which misses. On metals the outcome was right for 42 of 43 molecules that react on heating, and 18 of 27 that leave whole, which misses. Another 5 of its slowest cases hadn't ended. No rate was checked for a precursor of Mo, Ru or Hf, on a native oxide, or for any precursor on a layer. The Si₃N₄ slab isn't in its lowest form. The values here count from the slab as it was prepared, unless they say otherwise.", "definitions": "Energies are electronic ones, in eV, with no zero-point term. A binding energy, a top and a reaction energy count from the surface and the molecule apart, and are negative where they lie lower. A reaction's top is its highest saddle, or what stands in for one, and its products may lie higher still. Its barrier is that top above the whole molecule's bound state, as it's given. No barrier was searched between that state and the gas or a path's start, so the desorption barrier is taken as the binding's size. A reaction's values are those of the site where its path was followed, and its product may lie lower at another. A table of the fastest reaction's rates takes each method's own fastest at each temperature. But on a layer each reaction's way in from the gas was followed too, and gives the top where it's the harder step. A layer's loss counts from the intact layer, with any co-reactant apart. It's that of one of the better-held molecules, so a weaker one may go sooner, and the last ones later. A method that has no value for it is given r²SCAN+rVV10's in the fates. Those and the uptakes are a freshly dosed layer's, before any co-reactant. A star marks what is bound to the surface, and ·H a molecule or ligand that has taken up a hydrogen.", "rates": {"about": "Rates are by transition-state theory, from each named method's energies on r²SCAN+rVV10's structures, with a value for each temperature. The spread is the range of the methods' logarithms. rev-vdW-DF2 and optB88-vdW are close kin, so their agreement shows little. Gases are ideal, with their translation, rigid rotation, symmetry number and spin. Calculated vibrations are r²SCAN+rVV10's harmonic ones, of the whole molecule and of the surface's light atoms that it engages. A small imaginary one counts as real, and any under 50 cm⁻¹ is raised to that. Vibrations from the clean face are r²SCAN+rVV10's harmonic ones for the same sort of state without the inhibitor, so they leave out any entropy that crowding takes. Estimated vibrations come from a rule of ours, which turns a gas's rigid motions into soft vibrations and is fitted to calculated ones, so their prefactors are only typical ones. On 919 calculated states, most of them outside that fit, it misses the free energy's thermal part by 12% on average (about 13-fold in a rate at 280 °C), and by far more with bulky ligands, so it's shifted to match a like calculated state where there is one. Every site is taken to cover 0.2 nm², to match the calculated one, to ignore its neighbours and to trap each molecule that strikes it while it's empty. Desorption follows from that by detailed balance. “At once” marks a constant over kT/h, about 10¹³ s⁻¹, where this theory fails and no spread is given. A reaction's rate is how fast an unreacted site is converted for good, if that were its only reaction. A product can fall back until its by-product leaves, or until a further step uses it up, which is assumed to take a second. Only the time that a site spends unreacted is counted, so a rate can exceed that step's. A reaction with no barrier, whose product lies below the bound molecule, is taken straight from the gas, with no wait as that molecule, so its rate is an upper limit. A layer's group that leaves as a molecule counts as lost only once it's in the gas. An H atom that splits off an arriving molecule on a metal is assumed not to return. The rate includes the wait for a molecule, so it can't exceed the collisions, and methods that all reach that limit may still differ on the barrier. Tunnelling, other conformers and a weakly bound molecule's free gliding are left out, so the spread isn't the whole error. These are single steps on an ideal face, and not rates of growth.", "celsius": [250, 400, 550], "pressures_Pa": {"inhibitor": 100, "co-reactant": 100}}, "surfaces": {"Mo(110)": {"is": "bare Mo(110)", "work_function_eV": {"r²SCAN+rVV10": 4.74}}, "Si₃N₄": {"is": "amorphous Si₃N₄ with 4.3 NH₂ and 4.3 NH per nm²", "note": "This is one patch of 1.2 nm² of one glass, whose sites differ from each other and from other patches'. Its top has tetrahedra that share an edge, which may be unusually reactive.", "slab's_band_edges_from_the_vacuum_eV": {"r²SCAN+rVV10": {"highest_filled": -4.53, "lowest_empty": -0.76}, "HSE06-D3(BJ)": {"highest_filled": -5.15, "lowest_empty": -0.75}}}}, "precursor_on_the_clean_surfaces": {"Mo(110)": {"cell": "1.12 nm², 64 atoms before the gas, 3×3 k-points and 510 eV", "doubts": ["Some of these results are doubtful; see the notes after them."], "whole_molecule": {"held_by": "4 bonds between its Mo and the face's Mo and 8 bonds between its Cl and the face's Mo", "shortest_distances_Å": {"its Mo to the face's Mo": 2.58, "its Cl to the face's Mo": 2.41}, "its_most_stretched_bond": "Mo–Cl, by 16%", "bader_charge_of_the_bound_molecule_e": -1.8, "binding_energy_eV": {"r²SCAN+rVV10": -6.78, "rev-vdW-DF2": -6.31, "optB88-vdW": -6.23, "spread": "0.55 eV (8%)"}, "vibrations": "calculated", "desorption": {"log10_prefactor_per_second_at_400_C": 17.4, "log10_rate_constant_per_second": {"r²SCAN+rVV10": [-46.6, -32.3, -23.3], "rev-vdW-DF2": [-42.0, -28.8, -20.4], "optB88-vdW": [-41.3, -28.2, -19.9], "spread": [5.3, 4.1, 3.4]}}}, "fastest_reaction_by_r²SCAN+rVV10_at_400_C": {"equation": "MoCl₅ → MoCl₄* + Cl*", "doubts": ["Some of these results are doubtful; see the notes after them."], "sort": "scission of its Mo–Cl bond", "bader_charge_of_the_gas's_atoms_at_its_end_e": -2.19, "reaction_energy_eV": {"r²SCAN+rVV10": -7.56, "rev-vdW-DF2": -6.98, "optB88-vdW": -6.85, "spread": "0.71 eV (9%)"}, "vibrations": "calculated", "notes_on_the_results": {"doubts": ["No barrier was found on the path to its product, so its rate is an upper limit."]}}, "notes_on_the_results": {"doubts": ["The search for poses also met a reacted state (MoCl₅ → MoCl₃* + Cl* + Cl*) at about -7.7 eV in r²SCAN+rVV10, below the bound molecule and every product on the surface that is given. No path to it is given, so the molecule may be held more firmly than these values and rates suggest."]}}, "Si₃N₄": {"cell": "1.16 nm², 105 atoms before the gas, 1×1 k-points and 510 eV", "doubts": ["Some of these results are doubtful; see the notes after them."], "whole_molecule": {"held_by": "1 bond between its Mo and the face's N and 2 hydrogen bonds between its Cl and the face's H", "shortest_distances_Å": {"its Mo to the face's N": 1.88, "its Cl to the face's H": 2.08}, "its_most_stretched_bond": "Mo–Cl, by 10%", "bader_charge_of_the_bound_molecule_e": -0.68, "binding_energy_eV": {"r²SCAN+rVV10": -2.49, "rev-vdW-DF2": -2.27, "optB88-vdW": -2.47, "HSE06-D3(BJ)": -2.83, "spread": "0.56 eV (22%)"}, "vibrations": "calculated", "desorption": {"log10_prefactor_per_second_at_400_C": 18.3, "log10_rate_constant_per_second": {"r²SCAN+rVV10": [-4.3, 0.8, 3.9], "rev-vdW-DF2": [-2.2, 2.4, 5.2], "optB88-vdW": [-4.1, 0.9, 4.1], "HSE06-D3(BJ)": [-7.5, -1.8, 1.9], "spread": [5.3, 4.2, 3.3]}}}, "fastest_reaction_by_r²SCAN+rVV10_at_400_C": {"equation": "N–H* + MoCl₅ → N–MoCl₄* + HCl", "sort": "exchange of its Cl with the face's N–H", "lengths_at_its_top_Å": {"N–H, parting": 3.25, "Mo–Cl, parting": 3.53, "Mo–N, forming": 1.92}, "vibrations": "calculated", "log10_prefactor_per_second_at_400_C": 12.4, "notes_on_the_results": {"doubts": ["At its path's end the HCl has given its proton to another atom, so its desorption energy includes its forming again."]}}, "other_reactions": [{"equation": "MoCl₅ → MoCl₅*, with new covalent bonds", "r²SCAN+rVV10": {"reaction_energy_eV": -1.59}, "notes_on_the_results": {"doubts": ["At 400 °C its product mostly falls back."]}}], "notes_on_the_results": {"doubts": ["One of the face's protons moved to, or well towards, another atom under the bound molecule. The binding includes that, and no barrier to it was searched for."]}}}, "inhibitor_on_the_clean_surfaces": {"Mo(110)": {"cell": "1.12 nm², 64 atoms before the gas, 3×3 k-points and 540 eV", "whole_molecule": {"held_by": "2 bonds between its O and the face's Mo", "shortest_distances_Å": {"its O to the face's Mo": 2.36}, "its_most_stretched_bond": "C–O, by 3%", "bader_charge_of_the_bound_molecule_e": -0.04, "binding_energy_eV": {"r²SCAN+rVV10": -1.08, "rev-vdW-DF2": -0.92, "optB88-vdW": -0.96, "spread": "0.16 eV (15%)"}, "vibrations": "calculated", "desorption": {"log10_prefactor_per_second_at_400_C": 16.4, "log10_rate_constant_per_second": {"r²SCAN+rVV10": [7.1, 9.2, 10.5], "rev-vdW-DF2": [8.7, 10.4, 11.5], "optB88-vdW": [8.4, 10.2, 11.3], "spread": [1.2, 1.0]}}}, "fastest_reaction_by_r²SCAN+rVV10_at_400_C": {"equation": "EtOH → OEt* + H*, by O–H scission", "sort": "scission of its O–H bond", "lengths_at_its_top_Å": {"O–H, parting": 1.18}, "bader_charge_of_the_gas's_atoms_at_its_end_e": -1.13, "barrier_eV": {"r²SCAN+rVV10": 0.26, "rev-vdW-DF2": 0.23, "optB88-vdW": 0.26, "spread": "0.03 eV (12%)"}, "top_eV": {"r²SCAN+rVV10": -0.83, "rev-vdW-DF2": -0.69, "optB88-vdW": -0.69, "spread": "0.14 eV (17%)"}, "vibrations": "calculated", "log10_prefactor_per_second_at_400_C": 13.1}, "log10_rate_of_the_fastest_reaction_per_site_per_second": {"r²SCAN+rVV10": [5.5, 5.5, 5.4], "rev-vdW-DF2": [5.5, 5.5, 5.4], "optB88-vdW": [5.5, 5.5, 5.4], "spread": [0.0, 0.0, 0.0]}, "other_reactions": [{"equation": "EtOH → C₂H₅O* + H*, by C–H scission", "r²SCAN+rVV10": {"top_eV": -0.39}}]}, "Si₃N₄": {"cell": "1.16 nm², 105 atoms before the gas, 1×1 k-points and 540 eV", "whole_molecule": {"held_by": "1 hydrogen bond between its H and the face's N and 2 hydrogen bonds between its O and the face's H", "shortest_distances_Å": {"its H to the face's N": 1.91, "its O to the face's H": 2.01}, "bader_charge_of_the_bound_molecule_e": -0.04, "binding_energy_eV": {"r²SCAN+rVV10": -0.88, "rev-vdW-DF2": -0.81, "optB88-vdW": -0.9, "HSE06-D3(BJ)": -0.88}, "vibrations": "calculated", "desorption": {"log10_prefactor_per_second_at_400_C": 16.4, "log10_rate_constant_per_second": {"r²SCAN+rVV10": [9.1, 10.8, 11.8], "rev-vdW-DF2": [9.7, 11.2, 12.2], "optB88-vdW": [8.9, 10.6, 11.6], "HSE06-D3(BJ)": [9.1, 10.8, 11.8], "ωB97M-V": [9.5, 11.0, 12.0], "spread": [0.8, 0.6, 0.6]}}}, "fastest_reaction_by_r²SCAN+rVV10_at_400_C": {"equation": "EtOH → OEt* + H*, by O–H scission, opening one of the face's Si–N bonds", "doubts": ["Some of these results are doubtful; see the notes after them."], "sort": "scission of its O–H bond", "lengths_at_its_top_Å": {"O–H, parting": 1.87, "N–Si, parting": 1.9, "H–N, forming": 1.02, "O–Si, forming": 2.41}, "bader_charge_of_the_gas's_atoms_at_its_end_e": -0.49, "barrier_eV": {"r²SCAN+rVV10": 1.29, "rev-vdW-DF2": 1.23, "optB88-vdW": 1.26, "HSE06-D3(BJ)": 1.37, "ωB97M-V": 1.35, "spread": "0.14 eV (11%)"}, "top_eV": {"r²SCAN+rVV10": 0.41, "optB88-vdW": 0.36, "HSE06-D3(BJ)": 0.49, "ωB97M-V": 0.51}, "vibrations": "calculated", "log10_prefactor_per_second_at_400_C": 11.8, "notes_on_the_results": {"doubts": ["Its reaction energy is that of a lower form of the product, to which no way was calculated."]}}, "log10_rate_of_the_fastest_reaction_per_site_per_second": {"r²SCAN+rVV10": [-3.8, -3.3, -4.6], "rev-vdW-DF2": [-3.9, -4.1, -5.1], "optB88-vdW": [-3.3, -4.6], "HSE06-D3(BJ)": [-4.6, -4.2, -5.4], "ωB97M-V": [-4.8, -3.8, -4.9]}, "other_reactions": [{"equation": "NH₂* + EtOH → OEt* + NH₃", "r²SCAN+rVV10": {"top_eV": 0.7, "reaction_energy_with_the_by_product_in_the_gas_eV": -0.73}}]}}, "inhibitor_layers": {"Mo(110)": {"form": "a layer of C₂H₅O from EtOH, held by O–Mo bonds (EtOH → C₂H₅O* + ½ H₂)", "molecules_in_the_cell": 9, "molecules_per_nm2": 5.9, "height_Å": 4.6, "bonds_to_the_face": {"O–Mo": {"for_each_molecule": 2.9, "mean_Å": 2.21}}, "share_of_the_face_hidden_from_above": 0.95, "widest_opening_from_above_Å": 1.1, "widest_opening_with_one_missing_Å": 2.2, "energy_of_adding_the_first_eV": {"r²SCAN+rVV10": -2.02, "rev-vdW-DF2": -1.87, "optB88-vdW": -1.95, "spread": "0.15 eV (7%)"}, "loss_by_heat": {"equation": "C₂H₅O* → C₂H₅* + O*", "doubts": ["Some of these results are doubtful; see the notes after them."], "top_eV": {"r²SCAN+rVV10": 0.97, "rev-vdW-DF2": 0.91, "optB88-vdW": 0.9, "spread": "0.07 eV (7%)"}, "reaction_energy_eV": {"r²SCAN+rVV10": -0.83, "rev-vdW-DF2": -0.69, "optB88-vdW": -0.66, "spread": "0.17 eV (20%)"}, "vibrations": "calculated and estimated", "log10_rate_of_crossing_its_top_per_molecule_per_second": {"r²SCAN+rVV10": [4.6, 6.6, 7.9], "rev-vdW-DF2": [5.2, 7.1, 8.3], "optB88-vdW": [5.3, 7.2, 8.3], "spread": [0.7, 0.6, 0.4]}, "notes_on_the_results": {"doubts": ["In C₂H₅O* → C₂H₅* + O* nothing was followed to the gas. Its products were reached by no joined path, and may still lie far above their lowest places. So the molecule may decompose nearly as fast as it crosses that top.", "Its reaction energy is that of a lower form of the product, to which no way was calculated.", "The layer is crowded, in that its weakest molecule gains 1.0 eV less than a lone one in r²SCAN+rVV10. Any one molecule's loss can relieve that, so a fast loss may only thin the layer."]}}}, "Si₃N₄": {"form": "a layer of C₂H₅O and H from EtOH, held by O–Si bonds, in which each molecule has opened one of the face's own bonds (EtOH → C₂H₅O* + H*)", "doubts": ["Some of these results are doubtful; see the notes after them."], "molecules_in_the_cell": 2, "molecules_per_nm2": 1.7, "height_Å": 3.8, "bonds_to_the_face": {"O–Si": {"for_each_molecule": 1.0, "mean_Å": 1.65}}, "share_of_the_face_hidden_from_above": 0.34, "widest_opening_from_above_Å": 6.7, "widest_opening_with_one_missing_Å": 8.9, "face's_protons_left_in_the_cell": {"N–H": 17}, "energy_of_adding_the_first_eV": {"r²SCAN+rVV10": -1.98, "rev-vdW-DF2": -1.71, "optB88-vdW": -1.88, "HSE06-D3(BJ)": -1.9, "ωB97M-V": -1.98, "spread": "0.27 eV (14%)"}, "notes_on_the_results": {"doubts": ["By r²SCAN+rVV10 this form wouldn't be taken up in 100 s at 100 Pa and then stay for a second, between 100 and 300 °C, so the layer may not form.", "The layer that we call full hides 34% of the face, not counting the face's own groups, and has an opening 6.7 Å wide. One more molecule can be added, and only our criterion on its energy stops the layer there.", "Its first molecule's energy is -1.98 eV in r²SCAN+rVV10, where the separate calculation of its reactions on the clean face gave -1.26, at another site or in another pose or cell."]}}}, "precursor_on_a_full_layer": {"Mo(110)": {"note": "These take the layer as given, though r²SCAN+rVV10 doesn't show it to stay at 250 or 400 or 550 °C.", "cell": "1.54 nm², with 160 atoms in the slab and its layer, 2×2 k-points and a cutoff of 540 eV", "doubts": ["Some of these results are doubtful; see the notes after them."], "not_searched": ["No further reaction was searched, since in the learned potential the precursor reacts freely with the face itself."], "whole_molecule": {"held_by": "the charge that it has traded with the surface, with no bond or hydrogen bond, going by distances", "shortest_distances_Å": {"its Mo to an inhibitor's H": 2.81}, "height_of_its_Mo_above_the_undisturbed_layer's_highest_heavy_atom_Å": 2.4, "bader_charge_of_the_bound_molecule_e": -0.9, "binding_energy_eV": {"r²SCAN+rVV10": -2.65, "rev-vdW-DF2": -2.12, "optB88-vdW": -2.4, "spread": "0.53 eV (20%)"}, "vibrations": "estimated", "desorption": {"log10_prefactor_per_second_at_400_C": 16.8, "log10_rate_constant_per_second": {"r²SCAN+rVV10": [-7.3, -1.9], "rev-vdW-DF2": [-2.2, 2.1, 4.8], "optB88-vdW": [-4.9, 0.0, 3.0]}}}, "fastest_reaction_by_r²SCAN+rVV10_at_400_C": {"equation": "MoCl₅ → MoCl₄* + Cl*", "doubts": ["Some of these results are doubtful; see the notes after them."], "sort": "scission of its Mo–Cl bond", "reaction_energy_eV": {"r²SCAN+rVV10": -4.04, "rev-vdW-DF2": -3.32, "optB88-vdW": -3.22, "spread": "0.82 eV (20%)"}, "vibrations": "from the clean face and estimated", "notes_on_the_results": {"doubts": ["No barrier was found on the path to its product, so its rate is an upper limit.", "That nothing hinders its way from the gas is the learned potential's finding alone.", "The search moved inhibitors by up to 1.7 Å across the face, and the energies include that. No barrier to those moves was calculated, so the layer may block more than this shows.", "Other bonds changed too, or an inhibitor was pushed up, and the energies include that."]}}, "log10_rate_of_the_fastest_reaction_per_site_per_second": {"r²SCAN+rVV10": [4.1, 4.1, 4.0], "rev-vdW-DF2": [4.1, 4.1, 4.0], "optB88-vdW": [4.1, 4.1, 4.0], "spread": [0.0, 0.0, 0.0]}, "notes_on_the_results": {"doubts": ["The bound precursor is partly or wholly an ion, with no bond to the face or the layer. Such ions repel, so this binding holds only for about one to a cell, and doesn't show that they would fill the sites. No hybrid checked that transfer of charge, which semilocal functionals tend to overstate."]}}, "Si₃N₄": "It wasn't calculated, since this layer isn't shown to stay at any of these temperatures, by any of the methods."}, "precursor_on_a_layer_with_one_molecule_missing": {"Mo(110)": {"note": "These take the layer as given, though r²SCAN+rVV10 doesn't show it to stay at 250 or 400 or 550 °C.", "cell": "1.54 nm², with 152 atoms in the slab and its layer, 2×2 k-points and a cutoff of 540 eV", "doubts": ["Some of these results are doubtful; see the notes after them."], "whole_molecule": {"held_by": "bonding of its Mo to the face's Mo and bonding of its Cl to the face's Mo", "shortest_distances_Å": {"its Mo to the face's Mo": 2.56}, "height_of_its_Mo_above_the_undisturbed_layer's_highest_heavy_atom_Å": -1.9, "bader_charge_of_the_bound_molecule_e": -2.31, "binding_energy_eV": {"r²SCAN+rVV10": -5.56, "rev-vdW-DF2": -4.86, "optB88-vdW": -4.8, "spread": "0.76 eV (14%)"}, "vibrations": "estimated", "desorption": {"log10_prefactor_per_second_at_400_C": 18.1, "log10_rate_constant_per_second": {"r²SCAN+rVV10": [-34.2, -22.5, -15.1], "rev-vdW-DF2": [-27.4, -17.3, -10.9], "optB88-vdW": [-26.9, -16.9, -10.5], "spread": [7.3, 5.6, 4.6]}}}, "reactions": "No further reaction was searched, since in the learned potential the precursor reacts freely with the face itself. The products of scission of its Mo–Cl bond didn't keep their bonds as DFT relaxed them.", "notes_on_the_results": {"doubts": ["The search met a form of the layer that lies 0.16 eV below the one that it was given, and its energies count from that.", "The search moved inhibitors by up to 2.3 Å across the face, and the energies include that. No barrier to those moves was calculated, so the layer may block more than this shows."]}}, "Si₃N₄": "It wasn't calculated, since this layer isn't shown to stay at any of these temperatures, by any of the methods."}, "comparison": {"about": "These are calculated steps on ideal slabs, and no forecast of whether or where a film grows, even where the methods agree. A rule that we built on such steps called 22 of 50 published cases of selective deposition rightly (44%), where always saying “no selectivity” gets 25. What follows comes from the same states as the rates above. The precursor's uptake is how often an empty site gains it for at least a second. Where the bound molecule stays that long, every collision is assumed to count, less any that a calculated saddle before that state turns back. Otherwise it's the collisions times the chance of its likeliest reaction that leaves its central atom there. It has a range where a product can fall back or carry that atom off, or where the whole molecule, if it ignored its neighbours, would fill most sites but leaves within a second, as the further step that uses that state up takes a second or no time. Where r²SCAN+rVV10 has a by-product leave within that second, its calculated exit is the further step, and gives no range. By our own criterion the inhibitor stays where a lone molecule takes the layer's form within 100 s at 100 Pa, and then can't return to the gas within a second. A form that loses an H to a metal, or an acidic one to a bare metallic nitride's N or a metal's adsorbed O (whose hop to the metal is assumed), stays instead unless it's over 0.2 eV uphill in free energy, with that H adsorbed or gone as H₂ at 0.1 Pa, and always where we lack the H's energy. The layer is then taken to be complete, unless heat removes one of its molecules, or takes one over the top of a scission on a metal (other than a β hydrogen's), within a second, which may only thin it, and the precursor then has no rate. Nor has it where a form that wouldn't last crosses such a top, or loses one of two fragments other than H, sooner than it returns to the gas. Otherwise, where no form stays the surface is taken to be clean, though a few molecules may still break there, and where only another form does, whose layer wasn't calculated, the precursor has no rate. A layer is full by our own cut-off on what a further molecule gains, and a missing molecule's site is as it was before the inhibitor came. Further bonds, cross-links and reactions of a molecule's leftover ligands are left out, and only a few sorts of loss were searched. A form that has given off a by-product is assumed not to return, though on a hydroxylated oxide it might, by taking a neighbouring OH's proton.", "the_inhibitor's_fate": {"Mo(110)": {"r²SCAN+rVV10": ["thins or decomposes", "thins or decomposes", "thins or decomposes"], "rev-vdW-DF2": ["thins or decomposes", "thins or decomposes", "thins or decomposes"], "optB88-vdW": ["thins or decomposes", "thins or decomposes", "thins or decomposes"]}, "Si₃N₄": {"r²SCAN+rVV10": ["doesn't stay by the paths that were found", "doesn't stay by the paths that were found", "doesn't stay by the paths that were found"], "rev-vdW-DF2": ["doesn't stay by the paths that were found", "doesn't stay by the paths that were found", "doesn't stay by the paths that were found"], "optB88-vdW": ["doesn't stay by the paths that were found", "doesn't stay by the paths that were found", "has no known fate (its layer's energies and a lone molecule's disagree)"], "HSE06-D3(BJ)": ["doesn't stay by the paths that were found", "doesn't stay by the paths that were found", "doesn't stay by the paths that were found"], "ωB97M-V": ["doesn't stay by the paths that were found", "doesn't stay by the paths that were found", "doesn't stay by the paths that were found"]}}, "log10_of_the_precursor's_uptake_on_Mo(110)_over_that_on_Si₃N₄": {"without the inhibitor": {"r²SCAN+rVV10": [0.0, 0.1, 0.5], "rev-vdW-DF2": [0.0, 0.5, "0.4 to 1.4"], "optB88-vdW": [0.0, 0.0]}}, "at_400_C": {"the inhibitor": "By r²SCAN+rVV10, on Mo(110) the inhibitor thins or decomposes, and on Si₃N₄ it doesn't stay by the paths that were found. On Mo(110) heat breaks up a better-held molecule of the layer in very roughly 10^-7 s (C₂H₅O* → C₂H₅* + O*, -0.8 eV), though its fragments may rejoin. What that leaves can differ from the calculated gap. ", "without the inhibitor": "By r²SCAN+rVV10, on Mo(110) the precursor binds by 6.8 eV and stays, and is assumed to be taken up at every collision, which is an upper limit, as any barrier on its way in is left out. On Si₃N₄ the precursor is taken up by reacting (N–H* + MoCl₅ → N–MoCl₄* + HCl), at about 10^4 s⁻¹. On Si₃N₄ that uptake is an empty site's, but most sites hold the whole molecule, and so react at about 10^2 s⁻¹. Its calculated uptake is within tenfold on the two by all 3 methods. It's over 1 s⁻¹ on both by all 3 methods."}}, "run_times": {"about": "Measured hours of all the calculations that this pair draws on, most of which other records share. A card is a GPU.", "programs": ["dft", "dft", "PET-MAD-S 1.6.0", "simple-dftd3 1.7"], "r²SCAN+rVV10": {"core_hours": 1306.92}, "rev-vdW-DF2": {"core_hours": 128.84}, "optB88-vdW": {"core_hours": 131.0}, "HSE06-D3(BJ)": {"core_hours": 1.64, "card_hours": 0.12}, "ωB97M-V": {"core_hours": 3.89, "card_hours": 0.1}, "searches, and other runs": {"core_hours": 497.97, "card_hours": 0.2}}}